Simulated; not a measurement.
{"formula": "Zr5Si3", "space_group": "P6_3/mcm", "property": "shifts of the vibrations at Γ with pressure", "method": {"name": "harmonic modes at Γ, from force constants by perturbation theory in r²SCAN, in cells with 2% less and more volume, with the shape and atoms relaxed", "program": "The DFT code, with our own scripts for the modes and their slopes", "known_error": "In our only test on a metal, Sb, the slope was nearly twice the measured one, while in 14 insulators without moments, half of 62 measured slopes, all under 10 cm⁻¹ per GPa, were met within 0.4."}, "notes": ["A Grüneisen parameter is −d ln ν/d ln V, and a slope is that times the frequency over the bulk modulus, both at zero pressure and 0 K.", "In our tests, two codes' Grüneisen parameters differed by up to 0.15 for lines above 170 cm⁻¹, and mostly by up to 0.4 for those from 90 to 150, and none under 90 was compared. For a line near 90 cm⁻¹ that pressure softens fast, they were −5.9 and −4.4.", "The k-points can move a metal's low modes far: in our tests a denser mesh raised one by half in one metal, and made a large imaginary one real in another."], "caution": "Some of these results are doubtful; see the notes after them.", "structure": {"cell": {"a": 7.998, "c": 5.572}, "sites": [["Zr", "4d", "1/3", "2/3", 0], ["Zr", "6g", 0.2544, 0, 0.25], ["Si", "6g", 0.6114, 0, 0.25]], "relaxed_in": "r²SCAN", "starting_structure": "a measured one from the Crystallography Open Database"}, "values": {"highest_mode_slope_cm-1_per_GPa": 4.6, "highest_mode_gruneisen_parameter": 1.66, "least_gruneisen_parameter_of_modes_from_50_cm-1": 0.0, "modes": [{"frequency_cm-1": 103, "symmetry": "E1g", "allowed_in": "Raman", "gruneisen_parameter": 0.0, "slope_cm-1_per_GPa": 0.0, "kinetic_energy_and_motion": "Zr 75%, Si 25%"}, {"frequency_cm-1": 124, "symmetry": "E2g", "allowed_in": "Raman", "gruneisen_parameter": 1.1, "slope_cm-1_per_GPa": 1.0, "kinetic_energy_and_motion": "Zr 99%"}, {"frequency_cm-1": 134, "symmetry": "E2u", "allowed_in": "neither Raman nor infrared", "gruneisen_parameter": 2.0, "slope_cm-1_per_GPa": 2.0, "kinetic_energy_and_motion": "Zr 93%"}, {"frequency_cm-1": 148, "symmetry": "B2g", "allowed_in": "neither Raman nor infrared", "gruneisen_parameter": 2.0, "slope_cm-1_per_GPa": 2.3, "kinetic_energy_and_motion": "Zr 94%"}, {"frequency_cm-1": 150, "symmetry": "B1u", "allowed_in": "neither Raman nor infrared", "gruneisen_parameter": 1.6, "slope_cm-1_per_GPa": 1.8, "kinetic_energy_and_motion": "Zr 94%"}, {"frequency_cm-1": 153, "symmetry": "E2g", "allowed_in": "Raman", "gruneisen_parameter": 1.0, "slope_cm-1_per_GPa": 1.2, "kinetic_energy_and_motion": "Zr 84%, Si 16%"}, {"frequency_cm-1": 154, "symmetry": "E1g", "allowed_in": "Raman", "gruneisen_parameter": 1.3, "slope_cm-1_per_GPa": 1.5, "kinetic_energy_and_motion": "Zr 92%"}, {"frequency_cm-1": 156, "symmetry": "A1g", "allowed_in": "Raman", "gruneisen_parameter": 1.6, "slope_cm-1_per_GPa": 1.9, "kinetic_energy_and_motion": "Zr 93%"}, {"frequency_cm-1": 157, "symmetry": "B1g", "allowed_in": "neither Raman nor infrared", "gruneisen_parameter": 1.3, "slope_cm-1_per_GPa": 1.6, "kinetic_energy_and_motion": "Zr 100%"}, {"frequency_cm-1": 159, "symmetry": "A2u", "allowed_in": "infrared", "gruneisen_parameter": 1.3, "slope_cm-1_per_GPa": 1.5, "kinetic_energy_and_motion": "Zr 98%"}, {"frequency_cm-1": 164, "symmetry": "E1u", "allowed_in": "infrared", "gruneisen_parameter": 1.3, "slope_cm-1_per_GPa": 1.6, "kinetic_energy_and_motion": "Zr 98%"}, {"frequency_cm-1": 184, "symmetry": "A2g", "allowed_in": "neither Raman nor infrared", "gruneisen_parameter": 1.28, "slope_cm-1_per_GPa": 1.8, "kinetic_energy_and_motion": "Zr 89%"}, {"frequency_cm-1": 188, "symmetry": "E2u", "allowed_in": "neither Raman nor infrared", "gruneisen_parameter": 1.38, "slope_cm-1_per_GPa": 2.0, "kinetic_energy_and_motion": "Zr 98%"}, {"frequency_cm-1": 190, "symmetry": "B2u", "allowed_in": "neither Raman nor infrared", "gruneisen_parameter": 1.46, "slope_cm-1_per_GPa": 2.1, "kinetic_energy_and_motion": "Zr 94%"}, {"frequency_cm-1": 193, "symmetry": "E1u", "allowed_in": "infrared", "gruneisen_parameter": 1.45, "slope_cm-1_per_GPa": 2.1, "kinetic_energy_and_motion": "Zr 93%"}, {"frequency_cm-1": 194, "symmetry": "E2g", "allowed_in": "Raman", "gruneisen_parameter": 1.64, "slope_cm-1_per_GPa": 2.4, "kinetic_energy_and_motion": "Zr 95%"}, {"frequency_cm-1": 249, "symmetry": "A2u", "allowed_in": "infrared", "gruneisen_parameter": 1.94, "slope_cm-1_per_GPa": 3.6, "kinetic_energy_and_motion": "Si 83%, Zr 17%; stretches Zr–Si"}, {"frequency_cm-1": 256, "symmetry": "B2g", "allowed_in": "neither Raman nor infrared", "gruneisen_parameter": 1.33, "slope_cm-1_per_GPa": 2.6, "kinetic_energy_and_motion": "Si 94%; stretches Zr–Si"}, {"frequency_cm-1": 258, "symmetry": "E2u", "allowed_in": "neither Raman nor infrared", "gruneisen_parameter": 1.68, "slope_cm-1_per_GPa": 3.3, "kinetic_energy_and_motion": "Si 91%; stretches Zr–Si"}, {"frequency_cm-1": 271, "symmetry": "E1g", "allowed_in": "Raman", "gruneisen_parameter": 1.62, "slope_cm-1_per_GPa": 3.3, "kinetic_energy_and_motion": "Si 67%, Zr 33%; stretches Zr–Si"}, {"frequency_cm-1": 273, "symmetry": "A2g", "allowed_in": "neither Raman nor infrared", "gruneisen_parameter": 1.05, "slope_cm-1_per_GPa": 2.2, "kinetic_energy_and_motion": "Zr 86%"}, {"frequency_cm-1": 286, "symmetry": "B1u", "allowed_in": "neither Raman nor infrared", "gruneisen_parameter": 1.22, "slope_cm-1_per_GPa": 2.6, "kinetic_energy_and_motion": "Zr 82%, Si 18%"}, {"frequency_cm-1": 311, "symmetry": "A1g", "allowed_in": "Raman", "gruneisen_parameter": 1.3, "slope_cm-1_per_GPa": 3.1, "kinetic_energy_and_motion": "Si 93%; stretches Zr–Si"}, {"frequency_cm-1": 319, "symmetry": "B1u", "allowed_in": "neither Raman nor infrared", "gruneisen_parameter": 1.36, "slope_cm-1_per_GPa": 3.3, "kinetic_energy_and_motion": "Si 76%, Zr 24%; stretches Zr–Si"}, {"frequency_cm-1": 325, "symmetry": "E1u", "allowed_in": "infrared", "gruneisen_parameter": 1.42, "slope_cm-1_per_GPa": 3.5, "kinetic_energy_and_motion": "Si 84%, Zr 16%; stretches Zr–Si"}, {"frequency_cm-1": 326, "symmetry": "E2g", "allowed_in": "Raman", "gruneisen_parameter": 1.35, "slope_cm-1_per_GPa": 3.3, "kinetic_energy_and_motion": "Si 83%, Zr 17%; stretches Zr–Si"}, {"frequency_cm-1": 346, "symmetry": "E1u", "allowed_in": "infrared", "gruneisen_parameter": 1.57, "slope_cm-1_per_GPa": 4.1, "kinetic_energy_and_motion": "Si 91%; stretches Zr–Si"}, {"frequency_cm-1": 357, "symmetry": "E2g", "allowed_in": "Raman", "gruneisen_parameter": 1.46, "slope_cm-1_per_GPa": 3.9, "kinetic_energy_and_motion": "Si 95%; stretches Zr–Si"}, {"frequency_cm-1": 362, "symmetry": "B2u", "allowed_in": "neither Raman nor infrared", "gruneisen_parameter": 1.48, "slope_cm-1_per_GPa": 4.0, "kinetic_energy_and_motion": "Si 94%; stretches Zr–Si"}, {"frequency_cm-1": 367, "symmetry": "A2g", "allowed_in": "neither Raman nor infrared", "gruneisen_parameter": 1.66, "slope_cm-1_per_GPa": 4.6, "kinetic_energy_and_motion": "Si 75%, Zr 25%; stretches Zr–Si"}], "bulk_modulus_GPa": 132, "percent_change_of_axes_for_1_percent_of_volume": {"a": 0.3, "c": 0.4}}, "ground_state": {"method": "r²SCAN", "program": "dft", "energy_above_hull_meV_per_atom": 22, "magnetic_order": "none"}, "notes_on_the_results": {"notes": ["If it's really a metal, free electrons largely hide the infrared lines.", "A separate calculation of its harmonic spectrum, by frozen waves, found no imaginary mode at its own wavevectors."]}, "run_times": {"this_property": ["r²SCAN relaxation in a fixed cell, 5 runs (16 atoms, 441 k-points): from 9 s (1 step) to 21 s (4 steps) on 16 vCPUs (AMD EPYC), summing to 74 s.", "r²SCAN DFPT Γ-point phonons with their ground state, 3 runs (16 atoms, 441 k-points): 16 to 17 min each on 16 vCPUs (AMD EPYC), summing to 48 min.", "Together these used 13 vCPU-hours."]}}